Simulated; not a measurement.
{"formula": "MoSe2", "space_group": "P6_3/mmc", "property": "a dopant's or impurity's charge states, levels and formation energy", "of": {"defect": "Ba on Mo's site"}, "series": ["Guests on Mo's site in MoSe2 (P6_3/mmc)", "Ba on Mo's site in different crystals"], "results": {"r²SCAN+rVV10": {"method": {"name": "r²SCAN+rVV10 supercell at one k-point, searched from several starting structures in PBEsol, corrected for its size, and set against HSE06's band edges, with the energies of the states that are stable or nearly so from a larger supercell of 114 atoms at four k-points", "program": "VASP 6.6.1 for the supercells and the alignment of the band edges, and our DFT code for the host's permittivities, gap in HSE06 and competing phases, with our own scripts for the search, the relaxations and the size correction", "known_error": "As it's run here, against 16 measured levels of s and p elements on a site (12 in Si or Ge), this method was 0.09 eV off on average, or 7% of the gap (34% at worst), where guessing mid-gap is 31% off. That passed our mark. It gave no value for 2 more. The tests of the method as it's run here weren't blind: the calculation, and our rules for which values count, were refined after results on those cases had been seen, though nothing was fitted to them. Formation energies were checked only for 8 interstitial 3d metals in Si, and were 0.43 eV (16%) from measured ones on average, and mostly too low.", "formation_energies": "They are VASP's, all lowered by 0.03 eV, which is our DFT code's difference from it on single points at a charge of −1, each with its own elements. That is because VASP's PAW files here are lighter."}, "values": {"host_band_gap_in_HSE06_eV": 1.39, "stable_charges": null, "transition_levels": [{"charges": "+1/0", "above_valence_band_eV": null, "below_conduction_band_eV": null}, {"charges": "0/-1", "above_valence_band_eV": null, "below_conduction_band_eV": null}, {"charges": "-1/-2", "above_valence_band_eV": 0.89, "below_conduction_band_eV": 0.5}, {"charges": "-2/-3", "above_valence_band_eV": 1.18, "below_conduction_band_eV": 0.21}], "formation_energy_with_fermi_level_at_valence_band_top_eV": {"+2": 6.83, "+1": 6.79, "0": null, "-1": 7.23, "-2": 8.12, "-3": 9.3, "-4": 10.78}, "formation_energy_with_fermi_level_in_mid_gap_eV": null, "growth_for_these_energies": {"favours_the_defect": "most", "chemical_potentials_from_elements_at_0_K_eV": {"Ba": -4.64, "Mo": -1.99}, "in_equilibrium_with": ["solid BaSe₃ from the Materials Project", "solid BaSe from the Materials Project"]}, "unpaired_electrons": {"+1": 1, "0": null, "-1": null, "-2": null, "-3": 1}, "capture_of_a_carrier": {"check_of_the_relaxation_energy": {"method": "r²SCAN+rVV10 in VASP, on its own structures, corrected for each cell's size", "in_the_first_supercell_at_one_k_point_eV": 0.03, "in_114_atoms_with_four_k_points_eV": 0.02}, "charge_before": -2, "captures": "hole", "zero_phonon_line_eV": 0.89, "relaxation_energy_eV": 0.03, "mean_phonon_energy_meV": null, "huang_rhys_factor": null, "classical_barrier_to_nonradiative_capture_eV": null, "emission_peak_if_radiative_eV": 0.86, "emission_width_at_300_K_eV": 0.09}}, "bader_charges": {"method": "Bader's partition of r²SCAN+rVV10's density in our DFT code, on VASP's structures and spins, in units of e. They are usually much smaller than formal charges.", "by_the_cell's_charge": {"+1": {"guest": 1.17, "atom_that_it_replaces": 1.07, "nearest_neighbours": [{"element": "Se", "count": 6, "mean_charge": -0.54, "in_the_perfect_crystal": -0.53}]}, "0": {"guest": 1.15, "atom_that_it_replaces": 1.07, "nearest_neighbours": [{"element": "Se", "count": 6, "mean_charge": -0.59, "in_the_perfect_crystal": -0.53}]}, "−1": {"guest": 1.12, "atom_that_it_replaces": 1.07, "nearest_neighbours": [{"element": "Mo", "count": 4, "mean_charge": 1.04, "in_the_perfect_crystal": 1.07}, {"element": "Se", "count": 6, "mean_charge": -0.63, "in_the_perfect_crystal": -0.53}]}, "−2": {"guest": 1.09, "atom_that_it_replaces": 1.07, "nearest_neighbours": [{"element": "Mo", "count": 6, "mean_charge": 1.02, "in_the_perfect_crystal": 1.07}, {"element": "Se", "count": 6, "mean_charge": -0.67, "in_the_perfect_crystal": -0.53}]}, "−3": {"guest": 1.07, "atom_that_it_replaces": 1.07, "nearest_neighbours": [{"element": "Mo", "count": 6, "mean_charge": 0.99, "in_the_perfect_crystal": 1.07}, {"element": "Se", "count": 6, "mean_charge": -0.7, "in_the_perfect_crystal": -0.53}]}}}, "second_code": {"method": "Our DFT code repeated the stable states in r²SCAN+rVV10 as single points on VASP's structures and spins, with its own PAW files and its own energies of the elements. It then searched each for a lower electronic state, with the spin free and the atoms held. The structures, the band edges, any change in a larger supercell and any hydrogen-like estimate are taken from the first calculation, so those aren't checked.", "levels_above_valence_band": {"(−1/−2)": {"VASP_eV": 0.89, "dft_eV": 0.89, "difference_as_percent_of_the_gap": 0.1}, "(−2/−3)": {"VASP_eV": 1.18, "dft_eV": 1.19, "difference_as_percent_of_the_gap": 0.5}}, "search_by_charge": {"+1": "It found no state more than 0.05 eV lower.", "0": "It found no state more than 0.05 eV lower.", "−1": "It found no state more than 0.05 eV lower.", "−2": "It found no state more than 0.05 eV lower.", "−3": "It found no state more than 0.05 eV lower."}}}, "HSE06": {"method": {"name": "HSE06 supercell at one k-point, with the atoms relaxed from where r²SCAN+rVV10 left them after a search in PBEsol, and corrected for its size, with r²SCAN+rVV10's changes of energy in a larger supercell of 114 atoms at four k-points", "program": "Our DFT code, after the semilocal runs in VASP 6.6.1, with our own scripts for the search, the relaxations and the size correction", "known_error": "As it's run here, against 18 measured levels of s and p elements on a site (13 in Si or Ge), this method was 0.08 eV off on average, or 9% of the gap (36% at worst), and mostly too high, where guessing mid-gap is 32% off. That passed our mark. The tests of the method as it's run here weren't blind: the calculation, and our rules for which values count, were refined after results on those cases had been seen, though nothing was fitted to them."}, "values": {"host_band_gap_eV": 1.41, "stable_charges": null, "transition_levels": [{"charges": "+1/0", "above_valence_band_eV": null, "below_conduction_band_eV": null}, {"charges": "0/-1", "above_valence_band_eV": null, "below_conduction_band_eV": null}, {"charges": "-1/-2", "above_valence_band_eV": 0.83, "below_conduction_band_eV": 0.58}, {"charges": "-2/-3", "above_valence_band_eV": 1.12, "below_conduction_band_eV": 0.29}], "capture_of_a_carrier": {"check_of_the_relaxation_energy": {"method": "r²SCAN+rVV10 in VASP, on its own structures, corrected for each cell's size", "in_the_first_supercell_at_one_k_point_eV": 0.03, "in_114_atoms_with_four_k_points_eV": 0.02}, "charge_before": -2, "captures": "hole", "zero_phonon_line_eV": 0.83, "relaxation_energy_eV": 0.01, "mean_phonon_energy_meV": null, "huang_rhys_factor": null, "classical_barrier_to_nonradiative_capture_eV": null, "emission_peak_if_radiative_eV": 0.82, "emission_width_at_300_K_eV": 0.06}}}, "DD-RSH-CAM": {"method": {"name": "DD-RSH-CAM supercell at one k-point, with the atoms relaxed from where r²SCAN+rVV10 left them after a search in PBEsol, and corrected for its size, with r²SCAN+rVV10's changes of energy in a larger supercell of 114 atoms at four k-points", "program": "Our DFT code, after the semilocal runs in VASP 6.6.1, with our own scripts for the search, the relaxations and the size correction", "known_error": "As it's run here, against 16 measured levels of s and p elements on a site (13 in Si or Ge), this method was 0.10 eV off on average, or 10% of the gap (42% at worst), and mostly too high, where guessing mid-gap is 31% off. That passed our mark. It gave no value for 2 more. The tests of the method as it's run here weren't blind: the calculation, and our rules for which values count, were refined after results on those cases had been seen, though nothing was fitted to them."}, "values": {"host_band_gap_eV": 1.38, "stable_charges": null, "transition_levels": [{"charges": "+1/0", "above_valence_band_eV": null, "below_conduction_band_eV": null}, {"charges": "0/-1", "above_valence_band_eV": null, "below_conduction_band_eV": null}, {"charges": "-1/-2", "above_valence_band_eV": 0.85, "below_conduction_band_eV": 0.53}, {"charges": "-2/-3", "above_valence_band_eV": 1.11, "below_conduction_band_eV": 0.28}], "capture_of_a_carrier": {"check_of_the_relaxation_energy": {"method": "r²SCAN+rVV10 in VASP, on its own structures, corrected for each cell's size", "in_the_first_supercell_at_one_k_point_eV": 0.03, "in_114_atoms_with_four_k_points_eV": 0.02}, "charge_before": -2, "captures": "hole", "zero_phonon_line_eV": 0.85, "relaxation_energy_eV": 0.02, "mean_phonon_energy_meV": null, "huang_rhys_factor": null, "classical_barrier_to_nonradiative_capture_eV": null, "emission_peak_if_radiative_eV": 0.83, "emission_width_at_300_K_eV": 0.08}}}}, "agreement": "This defect has no settled list of stable charges in r²SCAN+rVV10, HSE06 or DD-RSH-CAM, so the functionals aren't compared on those, or on whether it has donor or acceptor levels. Of the levels that can be compared, (−2/−3) differs most: r²SCAN+rVV10, HSE06 and DD-RSH-CAM put it 85%, 79% and 80% of the way up their gaps, and differ by 6% of the gap. Levels that aren't settled in r²SCAN+rVV10, HSE06 and DD-RSH-CAM are left out of this comparison, and may differ more. These results aren't independent: the hybrids start from r²SCAN+rVV10's structures and spins, or from each other's, and try no other charge, and r²SCAN+rVV10 takes HSE06's band edges.", "explaining_quantities": {"about": "These are for the first supercell, and the charges that came out stable, except those whose energy is only an estimate. Each functional relaxes from the last one's structure, and stops once it's predicted to gain under 8 meV more (16 in r²SCAN, after its first step), so distances may be a few hundredths of an Å off its own minimum, or still the last one's. One k-point can split bonds that should be equal, by as much as 6% for a soft centre in a narrow gap, and so a splitting of that size doesn't show a real distortion. A guest's move off its site may be false too. Orbitals are Kohn–Sham ones at the supercell's one k-point, which misses the band edges, and count from that functional's own valence-band top with no correction for the cell's charge, so they aren't transition levels. The nearest atoms needn't all be bonded.", "host_band_edges_on_r²SCAN+rVV10's_structure_with_the_mean_potentials_aligned": {"r²SCAN+rVV10": {"valence_band_top_eV": 0.0, "conduction_band_bottom_eV": 0.98}, "HSE06": {"valence_band_top_eV": -0.24, "conduction_band_bottom_eV": 1.15}}, "host_static_permittivity_in_r²SCAN_principal_values": [6.8, 16.4, 16.4], "r²SCAN+rVV10": {"moments_and_shares": "within VASP's atomic spheres", "nearest_atoms_of_the_replaced_atom_Å": {"Se": [2.52, 2.52, 2.53, 2.53, 2.53, 2.53]}, "by_charge": {"+1": {"is_settled": false, "nearest_atoms_Å": {"Se": [2.81, 2.81, 2.81, 3.09, 3.09, 3.1], "Mo": [3.5, 3.5]}, "guest_off_its_site_Å": 0.68, "largest_move_of_a_host_atom_Å": 0.7, "the_cell's_moment_μB": 1, "moment_on_the_guest_μB": 0.02, "highest_filled_orbital": {"eV": -0.18, "percent_on_the_guest": 1}, "lowest_empty_orbital": {"eV": -0.03, "percent_on_the_guest": 2}}, "0": {"is_settled": false, "nearest_atoms_Å": {"Se": [2.82, 2.83, 2.83, 3.03, 3.03, 3.04], "Mo": [3.47, 3.49, 3.49, 3.51]}, "guest_off_its_site_Å": 0.53, "largest_move_of_a_host_atom_Å": 0.65, "the_cell's_moment_μB": 0, "highest_filled_orbital": {"eV": -0.01, "percent_on_the_guest": 3}, "lowest_empty_orbital": {"eV": 0.21, "percent_on_the_guest": 2}}, "-1": {"is_settled": false, "nearest_atoms_Å": {"Se": [2.85, 2.85, 2.85, 2.97, 2.97, 2.98], "Mo": [3.42, 3.44, 3.44, 3.47, 3.49, 3.5]}, "guest_off_its_site_Å": 0.36, "largest_move_of_a_host_atom_Å": 0.56, "the_cell's_moment_μB": 1, "moment_on_the_guest_μB": 0.01, "highest_filled_orbital": {"eV": 0.14, "percent_on_the_guest": 4}, "lowest_empty_orbital": {"eV": 0.53, "percent_on_the_guest": 2}}, "-2": {"is_settled": false, "nearest_atoms_Å": {"Se": [2.89, 2.89, 2.89, 2.89, 2.89, 2.89], "Mo": [3.42, 3.42, 3.42, 3.42, 3.43, 3.43]}, "guest_off_its_site_Å": 0.01, "largest_move_of_a_host_atom_Å": 0.38, "the_cell's_moment_μB": 2, "moment_on_the_guest_μB": 0.04, "highest_filled_orbital": {"eV": 0.39, "percent_on_the_guest": 2}, "lowest_empty_orbital": {"eV": 0.81, "percent_on_the_guest": 2}}, "-3": {"is_settled": false, "nearest_atoms_Å": {"Se": [2.88, 2.88, 2.89, 2.89, 2.89, 2.89], "Mo": [3.39, 3.39, 3.4, 3.41, 3.44, 3.44]}, "guest_off_its_site_Å": 0.04, "largest_move_of_a_host_atom_Å": 0.39, "the_cell's_moment_μB": 1, "moment_on_the_guest_μB": 0.02, "highest_filled_orbital": {"eV": 0.77, "percent_on_the_guest": 2}, "lowest_empty_orbital": {"eV": 1.09, "percent_on_the_guest": 2}}}}, "HSE06": {"moments_and_shares": "Hirshfeld's and Voronoi's, in our DFT code", "nearest_atoms_of_the_replaced_atom_Å": {"Se": [2.51, 2.51, 2.51, 2.51, 2.52, 2.52]}, "by_charge": {"+1": {"is_settled": false, "nearest_atoms_Å": {"Se": [2.8, 2.81, 2.81, 3.08, 3.09, 3.1]}, "guest_off_its_site_Å": 0.69, "largest_move_of_a_host_atom_Å": 0.71, "the_cell's_moment_μB": 1, "moment_on_the_guest_μB": 0.05, "highest_filled_orbital": {"eV": -0.23, "percent_on_the_guest": 1}, "lowest_empty_orbital": {"eV": 0.23, "percent_on_the_guest": 4}}, "0": {"is_settled": false, "nearest_atoms_Å": {"Se": [2.83, 2.83, 2.83, 3.02, 3.02, 3.03], "Mo": [3.48, 3.49, 3.5, 3.51, 3.53]}, "guest_off_its_site_Å": 0.53, "largest_move_of_a_host_atom_Å": 0.65, "the_cell's_moment_μB": 0, "highest_filled_orbital": {"eV": -0.05, "percent_on_the_guest": 4}, "lowest_empty_orbital": {"eV": 0.57, "percent_on_the_guest": 4}}, "-1": {"is_settled": false, "nearest_atoms_Å": {"Se": [2.85, 2.85, 2.86, 2.95, 2.96, 2.97], "Mo": [3.43, 3.43, 3.45, 3.46, 3.47, 3.48]}, "guest_off_its_site_Å": 0.32, "largest_move_of_a_host_atom_Å": 0.56, "the_cell's_moment_μB": 1, "moment_on_the_guest_μB": 0.06, "highest_filled_orbital": {"eV": 0.1, "percent_on_the_guest": 5}, "lowest_empty_orbital": {"eV": 0.98, "percent_on_the_guest": 4}}, "-2": {"is_settled": false, "nearest_atoms_Å": {"Se": [2.89, 2.89, 2.89, 2.89, 2.9, 2.9], "Mo": [3.42, 3.42, 3.42, 3.43, 3.44, 3.44]}, "guest_off_its_site_Å": 0.02, "largest_move_of_a_host_atom_Å": 0.4, "the_cell's_moment_μB": 2, "moment_on_the_guest_μB": 0.12, "highest_filled_orbital": {"eV": 0.47, "percent_on_the_guest": 4}, "lowest_empty_orbital": {"eV": 1.3, "percent_on_the_guest": 5}}, "-3": {"is_settled": false, "nearest_atoms_Å": {"Se": [2.88, 2.88, 2.89, 2.89, 2.9, 2.9], "Mo": [3.4, 3.4, 3.4, 3.41, 3.44, 3.44]}, "guest_off_its_site_Å": 0.04, "largest_move_of_a_host_atom_Å": 0.41, "the_cell's_moment_μB": 1, "moment_on_the_guest_μB": 0.06, "highest_filled_orbital": {"eV": 0.86, "percent_on_the_guest": 5}, "lowest_empty_orbital": {"eV": 1.55, "percent_on_the_guest": 0}}}}, "DD-RSH-CAM": {"moments_and_shares": "Hirshfeld's and Voronoi's, in our DFT code", "nearest_atoms_of_the_replaced_atom_Å": {"Se": [2.51, 2.51, 2.52, 2.52, 2.52, 2.52]}, "by_charge": {"+1": {"is_settled": false, "nearest_atoms_Å": {"Se": [2.81, 2.82, 2.82, 3.08, 3.09, 3.1], "Mo": [3.5, 3.51]}, "guest_off_its_site_Å": 0.69, "largest_move_of_a_host_atom_Å": 0.72, "the_cell's_moment_μB": 1, "moment_on_the_guest_μB": 0.05, "highest_filled_orbital": {"eV": -0.21, "percent_on_the_guest": 1}, "lowest_empty_orbital": {"eV": 0.3, "percent_on_the_guest": 4}}, "0": {"is_settled": false, "nearest_atoms_Å": {"Se": [2.84, 2.83, 2.84, 3.02, 3.03, 3.03], "Mo": [3.48, 3.49, 3.49, 3.51, 3.53, 3.54]}, "guest_off_its_site_Å": 0.53, "largest_move_of_a_host_atom_Å": 0.66, "the_cell's_moment_μB": 0, "highest_filled_orbital": {"eV": -0.01, "percent_on_the_guest": 4}, "lowest_empty_orbital": {"eV": 0.58, "percent_on_the_guest": 4}}, "-1": {"is_settled": false, "nearest_atoms_Å": {"Se": [2.85, 2.86, 2.86, 2.96, 2.97, 2.98], "Mo": [3.42, 3.43, 3.44, 3.46, 3.47, 3.48]}, "guest_off_its_site_Å": 0.33, "largest_move_of_a_host_atom_Å": 0.56, "the_cell's_moment_μB": 1, "moment_on_the_guest_μB": 0.06, "highest_filled_orbital": {"eV": 0.12, "percent_on_the_guest": 5}, "lowest_empty_orbital": {"eV": 0.97, "percent_on_the_guest": 4}}, "-2": {"is_settled": false, "nearest_atoms_Å": {"Se": [2.89, 2.89, 2.9, 2.9, 2.9, 2.9], "Mo": [3.42, 3.42, 3.42, 3.42, 3.44, 3.44]}, "guest_off_its_site_Å": 0.02, "largest_move_of_a_host_atom_Å": 0.4, "the_cell's_moment_μB": 2, "moment_on_the_guest_μB": 0.12, "highest_filled_orbital": {"eV": 0.46, "percent_on_the_guest": 4}, "lowest_empty_orbital": {"eV": 1.27, "percent_on_the_guest": 5}}, "-3": {"is_settled": false, "nearest_atoms_Å": {"Se": [2.88, 2.88, 2.9, 2.9, 2.9, 2.9], "Mo": [3.4, 3.4, 3.4, 3.41, 3.44, 3.44]}, "guest_off_its_site_Å": 0.04, "largest_move_of_a_host_atom_Å": 0.41, "the_cell's_moment_μB": 1, "moment_on_the_guest_μB": 0.06, "highest_filled_orbital": {"eV": 0.8, "percent_on_the_guest": 5}, "lowest_empty_orbital": {"eV": 1.55, "percent_on_the_guest": 0}}}}}, "structure": {"host": {"relaxed_in": "r²SCAN+rVV10", "relaxed_by": "our DFT code", "cell": {"a": 3.305, "c": 13.093}, "sites": [["Mo", "2c", "1/3", "2/3", 0.25], ["Se", "4f", "1/3", "2/3", 0.6234]], "starting_structure": "a calculated one from the Materials Project"}, "defect_in_r²SCAN+rVV10": {"supercell_vectors_Å": [[9.916, 0.0, 0.0], [4.958, 8.588, 0.0], [0.0, 0.0, 13.093]], "the_16_nearest_atoms_from_the_guest_by_charge_Å": {"+1, not settled": [["Se", 2.24, -1.22, -1.17], ["Se", -2.2, -1.27, -1.19], ["Se", 0.06, 2.56, -1.15], ["Se", -1.73, -1.0, 2.35], ["Se", 1.76, -0.99, 2.34], ["Se", 0.03, 2.02, 2.35], ["Mo", 1.8, -2.91, 0.75], ["Mo", -1.62, 3.01, 0.75], ["Mo", -3.44, -0.06, 0.78], ["Mo", -1.77, -2.95, 0.78], ["Mo", 3.47, -0.03, 0.78], ["Mo", 1.71, 3.02, 0.78], ["Se", -3.24, 1.89, -0.86], ["Se", 0.02, -3.76, -0.86], ["Se", 3.3, 1.9, -0.88], ["Se", 0.02, 0.02, -4.19]], "0, not settled": [["Se", 0.04, 2.49, -1.32], ["Se", 2.18, -1.19, -1.34], ["Se", -2.16, -1.22, -1.37], ["Se", 1.8, -1.01, 2.22], ["Se", -1.78, -1.02, 2.23], ["Se", 0.02, 2.06, 2.23], ["Mo", 1.81, -2.91, 0.58], ["Mo", -1.63, 3.03, 0.59], ["Mo", -1.79, -2.93, 0.62], ["Mo", -3.45, -0.04, 0.62], ["Mo", 1.7, 3.03, 0.61], ["Mo", 3.49, -0.03, 0.62], ["Se", 0.01, -3.74, -1.01], ["Se", -3.25, 1.91, -1.02], ["Se", 3.28, 1.91, -1.04], ["Se", 0.02, 0.02, -4.34]], "-1, not settled": [["Se", -2.08, -1.2, -1.52], ["Se", -0.02, 2.4, -1.53], ["Se", 2.07, -1.22, -1.53], ["Se", -1.82, -1.06, 2.09], ["Se", 1.81, -1.08, 2.1], ["Se", -0.02, 2.1, 2.11], ["Mo", -1.67, 2.96, 0.38], ["Mo", 1.73, -2.94, 0.38], ["Mo", 1.62, 3.0, 0.41], ["Mo", 3.44, -0.11, 0.42], ["Mo", -1.81, -2.95, 0.4], ["Mo", -3.47, -0.1, 0.4], ["Se", 3.2, 1.84, -1.23], ["Se", -3.3, 1.87, -1.23], ["Se", -0.04, -3.82, -1.22], ["Se", 3.22, 1.86, 2.03]], "-2, not settled": [["Se", -1.93, -1.12, 1.83], ["Se", -1.93, -1.12, -1.83], ["Se", 1.94, -1.13, 1.83], ["Se", 1.93, -1.13, -1.83], ["Se", -0.01, 2.24, -1.83], ["Se", -0.01, 2.24, 1.83], ["Mo", 1.63, 3.0, 0.0], ["Mo", -1.65, 2.99, 0.0], ["Mo", 1.76, -2.93, 0.0], ["Mo", 3.42, -0.09, 0.0], ["Mo", -1.78, -2.93, 0.0], ["Mo", -3.43, -0.07, 0.0], ["Se", 3.26, 1.88, 1.62], ["Se", 3.26, 1.88, -1.61], ["Se", -3.28, 1.89, -1.62], ["Se", -0.01, -3.79, 1.62]], "-3, not settled": [["Se", -1.92, -1.11, 1.83], ["Se", -1.92, -1.11, -1.83], ["Se", 1.91, -1.14, 1.84], ["Se", 1.91, -1.14, -1.84], ["Se", -0.03, 2.23, 1.84], ["Se", -0.03, 2.23, -1.84], ["Mo", -1.67, 2.94, 0.0], ["Mo", 1.71, -2.93, 0.0], ["Mo", 1.59, 3.01, 0.0], ["Mo", 3.41, -0.14, 0.0], ["Mo", -1.77, -2.95, 0.0], ["Mo", -3.44, -0.09, 0.0], ["Se", 3.21, 1.85, 1.61], ["Se", 3.21, 1.85, -1.61], ["Se", -3.31, 1.88, 1.62], ["Se", -3.31, 1.88, -1.62]]}}}, "notes": {"on all the methods": ["Charges from +2 to −4 were calculated, in a supercell of 54 atoms whose images lie 9.9 Å apart. There, at one mean-value k-point, away from Γ, VASP relaxed 69 defect structures with PBEsol, and then, with r²SCAN+rVV10, the best at each charge that the defect held. A relaxation stops, often at its first step in the second functional, once it is predicted to gain under 4 meV more in the first or 8 meV in the second (16 after its first step), and that gain is counted. One that runs out of steps may have up to 50 meV left. The size correction (after Kumagai and Oba) uses a static permittivity of 6.8 to 16.4 by axis. That correction takes the crystal as uniform, and served for the search's comparisons of sites, structures and spins in PBEsol and r²SCAN+rVV10, and for relaxation energies. For the formation energies and levels it was then replaced, in each functional and supercell, by a like correction for a Gaussian charge in a stack of dielectric slabs, one for each layer, with 0.6 Å of vacuum between them and the same overall permittivities. That includes a dipole across the nearest gap between layers, whose size was matched to the far atoms' potentials. None of the tests against measurements used the slabs. Of the structures in PBEsol, 36 began from random distortions, at charges of +2, +1, 0, −1, −2, −3 and −4. Where PBEsol left other forms near the best there, the lowest few were relaxed in r²SCAN+rVV10 too. That stage found no clearly lower state that is counted.", "This Ba has no valence electron left to give once the defect's charge is −2, so at 0 the further holes are on the host's atoms.", "At a charge of +1, −1, −2 and −3 the larger supercell changed the energy by far more than is usual, so the two cells may have relaxed to different structures, and the energies and levels there are less sure.", "Only the nearest neighbours are listed, so longer bonds may be left out.", "Every value leaves out spin–orbit coupling, which in r²SCAN+rVV10 hardly changes the host's gap.", "The host was relaxed with its symmetry kept. On a coarser k-mesh that both codes took, VASP's gap with the supercell's PAW files differs from our DFT code's in HSE06 by −0.001 eV (−0.1%), and in DD-RSH-CAM by +0.014 eV (+1.0%).", "DD-RSH-CAM's share of exact exchange comes from the electronic permittivity in r²SCAN, and wasn't made self-consistent. Fitted to the screening in the random-phase approximation on r²SCAN's bands, its inverse range is 1.35 Å⁻¹.", "The search can still miss a lower structure. In 91 settled defects of a random sample, twelve further random starting structures at each charge that they held lowered the least energy at some Fermi level by over 0.1 eV in 11, in r²SCAN's first supercell. The median of those falls was 0.4 eV (17% of the gap), and the largest 1.9 eV. Counting unstable charges too, 27 of 424 states fell by over 0.1 eV. This record's values include no such further random structures.", "To scale any error here, 0.1 eV is 7.2% of this crystal's gap in HSE06. The tests and other runs of ours that the methods' notes cite mostly used earlier builds of the programs."], "on r²SCAN+rVV10": ["Aligned by the mean electrostatic potential, HSE06's valence-band top lies 0.24 eV below r²SCAN+rVV10's, and its conduction-band bottom 0.18 eV above r²SCAN+rVV10's, whose gap is 0.98 eV with the supercell's settings. Unless it is said below, a deep level stays put while those edges move, so its depth changes by that edge's shift.", "With r²SCAN+rVV10, VASP also relaxed the states that are stable or nearly so in a larger supercell, of 114 atoms whose images lie 14.4 Å apart, and corrected them likewise. That changed their energies by −0.62 eV at +1, −0.85 eV at −1, −0.77 eV at −2, −0.84 eV at −3 and −1.02 eV at −4. In that cell they and the perfect crystal were last relaxed with four k-points in place of one, which by itself changed their energies by up to 0.04 eV. One more state was run in that cell, but at a charge of 0, a filled level lies too near an empty one there to be sure that it holds its electrons, so its energy is less sure. One more state was run in that cell, but at a charge of +2, a filled level lies too near an empty one there to be sure that it holds its electrons, so its energy is less sure. The results include those changes, while the structures and the relaxation that follows a capture are the first cell's. Any other charge takes the change of the nearest one that was repeated. Counting from the valence-band top, the first cell alone gave (+1/0) at 0.24 eV; (0/−1) at 0.43 eV; (−1/−2) at 0.81 eV; (−2/−3) at 1.26 eV. Not all of that is settled. A still larger cell might move (+1/0), (0/−1) and the formation energy by up to as much again, either way.", "At a charge of −2, with two unpaired electrons and 89% of the atoms' spin on seven Mo, it has 6 Se at 2.89 Å and 6 Mo at 3.42 Å, where Mo had 6 Se at 2.53 Å and 6 Mo at 3.31 Å. At a charge of −1, with one unpaired electron and 84% of the atoms' spin on six Mo, it has 6 Se at 2.85 to 2.98 Å and 4 Mo at 3.42 to 3.47 Å, where Mo had 6 Se at 2.53 Å and 4 Mo at 3.31 Å, and lies 0.4 Å off the site. At a charge of −3, with one unpaired electron and 60% of the atoms' spin on two Mo, it has 6 Se at 2.89 Å and 6 Mo at 3.39 to 3.44 Å, where Mo had 6 Se at 2.53 Å and 6 Mo at 3.31 Å. At a charge of 0, it has 6 Se at 2.82 to 3.04 Å, where Mo had 6 Se at 2.53 Å, and lies 0.5 Å off the site, and two Se have formed a bond of 2.79 Å. At a charge of +1, with one unpaired electron and 51% of the atoms' spin on two Mo and one Se, it has 6 Se at 2.81 to 3.10 Å, where Mo had 6 Se at 2.53 Å, and lies 0.7 Å off the site, and two Se have formed a bond of 2.74 Å.", "At a charge of −2 the defect can capture a hole from the valence-band top, which frees 0.89 eV. The atoms then move, by 5.9 amu^½ Å in mass-weighted distance, and give 0.03 eV to phonons, so the emission peaks at 0.86 eV. They relax too little within the cell for the phonons' energy to be told from noise, but by a classical estimate the band is 0.09 eV wide at half its height at 300 K. As it came, that energy is 25 meV, for a Huang–Rhys factor of 1.2, which is only for information. The two states' parabolas cross 6.2 eV up, which is the classical barrier to capture without light. Any error in HSE06's gap passes into these energies. With so little relaxation the barrier can't be told from noise either. In our tests of an earlier version of this method in GaN, emission peaks were 0.15 to 0.9 eV too low, or 4 to 26% of its gap.", "Each layer's mean position in its plane was held, since in a supercell one defect can make whole layers slide, as it couldn't in a large crystal. The spin isn't settled, since in the first supercell, with two unpaired electrons the charge of 0 lies only about 0.02 eV higher than with none; and with three unpaired electrons the charge of −1 lies only about 0.10 eV higher than with one; and with no unpaired electrons the charge of −2 lies only about 0.05 eV higher than with two. That near the conduction-band bottom, and at so high a charge, (−2/−3) may not lie in the gap at all, given the error of the correction for the cell's size. No sure result came of the search for a distortion that traps a hole at a charge of −4, so a lower state at a charge of −3 may have been missed.", "At a charge of 0 the larger supercell gave no usable energy for its lowest state, so that charge's energy and levels aren't settled. That charge may be the lowest in mid-gap, so the energy there isn't settled.", "These numbers aren't settled, and are only for information. The charges that came out stable are +1, 0, −1, −2 and −3. With the Fermi level at the valence-band top, the formation energy came out at 6.91 eV at a charge of 0. Counted from the valence-band top, the runs put the level (+1/0) at 0.13 eV and the level (0/−1) at 0.32 eV. In mid-gap the formation energy came out at 6.53 eV.", "At a charge of +2, where it isn't stable, the last carriers may be the band's own, which only so small a cell holds near the defect.", "The chemical potentials rest on energies at 0 K in r²SCAN+rVV10, by our DFT code, of the elements, the host and any competing phases, each relaxed within its symmetry and searched for lower magnetic states in small cells. Those phases were picked from lists of known and predicted crystals by earlier calculations and learned potentials' estimates, so one may have been missed. Unmeasured cells that seem to be only the host with a little of the guest weren't counted."], "on HSE06": ["Our DFT code then relaxed the perfect cell and ten of the defect's structures in HSE06, on the same lattice but without dispersion forces. The perfect cell's atoms moved by up to 0.02 Å, which gained 0.16 eV, and the defect's structures were given the same moves beforehand. The valence-band top and the gap of 1.41 eV are HSE06's by our DFT code for the crystal's own cell, whose atoms were relaxed likewise, but on a k-mesh and with its symmetry kept. That widened the gap by 0.02 eV.", "The study in r²SCAN has these doubts. At a charge of 0 the larger supercell gave no usable energy for its lowest state, so that charge's energy and levels aren't settled. That charge may be the lowest in mid-gap, so the energy there isn't settled. The hybrid started only from its structures, so a level beside a charge of 0 isn't settled here either.", "At each structure's end our DFT code searched for a lower electronic state, with the net spin free. The atoms were held in that search, so it can miss a state that is lower only once they have moved. For the states that count it found none more than 0.03 eV lower.", "With r²SCAN+rVV10, VASP also relaxed the states that are stable or nearly so in a larger supercell, of 114 atoms whose images lie 14.4 Å apart, and corrected them likewise. That changed their energies by −0.62 eV at +1, −0.85 eV at −1, −0.77 eV at −2, −0.84 eV at −3 and −1.02 eV at −4. In that cell they and the perfect crystal were last relaxed with four k-points in place of one, which by itself changed their energies by up to 0.04 eV. One more state was run in that cell, but at a charge of 0, a filled level lies too near an empty one there to be sure that it holds its electrons, so its energy is less sure. One more state was run in that cell, but at a charge of +2, a filled level lies too near an empty one there to be sure that it holds its electrons, so its energy is less sure. HSE06 wasn't run in that cell, and its energies at those charges are given the same changes. A still larger cell might move a level by up to as much again, either way. Any other charge takes the change of the nearest one that was repeated.", "As the Fermi level rises through the gap, the defect's charge seems to go from +1 to 0, then −1, then −2, then −3. (+1/0) isn't settled, and came out 0.06 eV above the valence-band top and 1.35 eV below the conduction-band bottom. (0/−1) isn't settled, and came out 0.17 eV above the valence-band top and 1.24 eV below the conduction-band bottom. (−1/−2) lies 0.83 eV above the valence-band top and 0.58 eV below the conduction-band bottom. (−2/−3) lies 1.12 eV above the valence-band top and 0.29 eV below the conduction-band bottom.", "Counting from the valence-band top, the study from r²SCAN+rVV10's energies, in HSE06's gap of 1.39 eV on r²SCAN's structure, has (+1/0) at 0.13 eV; (0/−1) at 0.32 eV; (−1/−2) at 0.89 eV; (−2/−3) at 1.18 eV. Not all of that study's levels are settled.", "At a charge of −2, with two unpaired electrons and 85% of the atoms' spin on seven Mo, it has 6 Se at 2.89 Å and 6 Mo at 3.43 Å, where Mo had 6 Se at 2.51 Å and 6 Mo at 3.31 Å. At a charge of −1, with one unpaired electron and 83% of the atoms' spin on six Mo, it has 6 Se at 2.85 to 2.97 Å and 6 Mo at 3.43 to 3.48 Å, where Mo had 6 Se at 2.51 Å and 6 Mo at 3.31 Å, and lies 0.3 Å off the site. At a charge of −3, with one unpaired electron and 66% of the atoms' spin on four Mo, it has 6 Se at 2.89 Å and 6 Mo at 3.40 to 3.44 Å, where Mo had 6 Se at 2.51 Å and 6 Mo at 3.31 Å. At a charge of 0, it has 6 Se at 2.83 to 3.03 Å, where Mo had 6 Se at 2.51 Å, and lies 0.5 Å off the site, and two Se have formed a bond of 2.79 Å. At a charge of +1, with one unpaired electron and 55% of the atoms' spin on two Mo and two Se, it has 6 Se at 2.80 to 3.10 Å, where Mo had 6 Se at 2.51 Å, and lies 0.7 Å off the site, and 3 Se atoms have moved 0.7 Å away from the defect's site, and two Se have formed a bond of 2.73 Å.", "The defect's own relaxation in HSE06 gained 0.07 eV at +2, 0.02 eV at +1, 0.03 eV at 0, 0.03 eV at −1, 0.01 eV at −2, 0.01 eV at −3 and 0.01 eV at −4.", "At a charge of −2 the defect can capture a hole from the valence-band top, which frees 0.83 eV. The atoms then move, by 5.4 amu^½ Å in mass-weighted distance, and give 0.01 eV to phonons, so the emission peaks at 0.82 eV. They relax too little within the cell for the phonons' energy to be told from noise, but by a classical estimate the band is 0.06 eV wide at half its height at 300 K. As it came, that energy is 41 meV, for a Huang–Rhys factor of 0.3, which is only for information. The two states' parabolas cross 11.7 eV up, which is the classical barrier to capture without light. Any error in HSE06's gap passes into these energies. With so little relaxation the barrier can't be told from noise either. This hybrid's light, as it's calculated here, wasn't checked against measurement.", "Each layer's mean position in its plane was held, since in a supercell one defect can make whole layers slide, as it couldn't in a large crystal. That near the conduction-band bottom, and at so high a charge, (−2/−3) may not lie in the gap at all, given the error of the correction for the cell's size. No sure result came of the search for a distortion that traps a hole at a charge of −4, so a lower state at a charge of −3 may have been missed."], "on DD-RSH-CAM": ["Our DFT code then relaxed the perfect cell and ten of the defect's structures in DD-RSH-CAM, on the same lattice but without dispersion forces. The perfect cell's atoms moved by up to 0.02 Å, which gained 0.14 eV, and the defect's structures were given the same moves beforehand. The valence-band top and the gap of 1.38 eV are DD-RSH-CAM's by our DFT code for the crystal's own cell, whose atoms were relaxed likewise, but on a k-mesh and with its symmetry kept. That widened the gap by 0.02 eV. DD-RSH-CAM's share of exact exchange falls from 100% at short range to 8% at long range, which is the inverse of the crystal's electronic permittivity, and is half way between at 0.4 Å. Where a band edge is made of d levels whose shell isn't full, DD-RSH-CAM's gap can be far too wide: by 1 to 3 eV in the monoxides from MnO to NiO (Liu et al., 2020, J. Phys.: Condens. Matter 32, 015502). In our tests it is 0.7 eV too wide in TiO₂, whose shell is empty, and in LiCoO₂, whose cobalt has no moment, it is 6.5 eV where HSE06 gives 4.2.", "The study in r²SCAN has these doubts. At a charge of 0 the larger supercell gave no usable energy for its lowest state, so that charge's energy and levels aren't settled. That charge may be the lowest in mid-gap, so the energy there isn't settled. The hybrid started only from its structures, so a level beside a charge of 0 isn't settled here either.", "At each structure's end our DFT code searched for a lower electronic state, with the net spin free. The atoms were held in that search, so it can miss a state that is lower only once they have moved. For the states that count it found none more than 0.03 eV lower.", "With r²SCAN+rVV10, VASP also relaxed the states that are stable or nearly so in a larger supercell, of 114 atoms whose images lie 14.4 Å apart, and corrected them likewise. That changed their energies by −0.62 eV at +1, −0.85 eV at −1, −0.77 eV at −2, −0.84 eV at −3 and −1.02 eV at −4. In that cell they and the perfect crystal were last relaxed with four k-points in place of one, which by itself changed their energies by up to 0.04 eV. One more state was run in that cell, but at a charge of 0, a filled level lies too near an empty one there to be sure that it holds its electrons, so its energy is less sure. One more state was run in that cell, but at a charge of +2, a filled level lies too near an empty one there to be sure that it holds its electrons, so its energy is less sure. DD-RSH-CAM wasn't run in that cell, and its energies at those charges are given the same changes. A still larger cell might move a level by up to as much again, either way. Any other charge takes the change of the nearest one that was repeated.", "As the Fermi level rises through the gap, the defect's charge seems to go from +1 to 0, then −1, then −2, then −3. (+1/0) isn't settled, and came out 0.11 eV above the valence-band top and 1.27 eV below the conduction-band bottom. (0/−1) isn't settled, and came out 0.18 eV above the valence-band top and 1.21 eV below the conduction-band bottom. (−1/−2) lies 0.85 eV above the valence-band top and 0.53 eV below the conduction-band bottom. (−2/−3) lies 1.11 eV above the valence-band top and 0.28 eV below the conduction-band bottom.", "Counting from the valence-band top, the study from r²SCAN+rVV10's energies, in HSE06's gap of 1.4 eV, has (+1/0) at 0.13 eV; (0/−1) at 0.32 eV; (−1/−2) at 0.89 eV; (−2/−3) at 1.18 eV. That puts (+1/0) 1.26 eV, (0/−1) 1.08 eV, (−1/−2) 0.50 eV and (−2/−3) 0.21 eV below HSE06's conduction-band bottom. Not all of that study's levels are settled.", "At a charge of −2, with two unpaired electrons and 85% of the atoms' spin on seven Mo, it has 6 Se at 2.90 Å and 6 Mo at 3.43 Å, where Mo had 6 Se at 2.51 Å and 6 Mo at 3.31 Å. At a charge of −1, with one unpaired electron and 83% of the atoms' spin on six Mo, it has 6 Se at 2.85 to 2.98 Å and 5 Mo at 3.42 to 3.47 Å, where Mo had 6 Se at 2.51 Å and 5 Mo at 3.31 Å, and lies 0.3 Å off the site, and two Se have formed a bond of 2.88 Å. At a charge of −3, with one unpaired electron and 81% of the atoms' spin on six Mo, it has 6 Se at 2.89 Å and 6 Mo at 3.40 to 3.44 Å, where Mo had 6 Se at 2.51 Å and 6 Mo at 3.31 Å. At a charge of 0, it has 6 Se at 2.83 to 3.03 Å, where Mo had 6 Se at 2.51 Å, and lies 0.5 Å off the site, and two Se have formed a bond of 2.78 Å. At a charge of +1, with one unpaired electron and 38% of the atoms' spin on two Mo, it has 6 Se at 2.81 to 3.10 Å, where Mo had 6 Se at 2.51 Å, and lies 0.7 Å off the site, and 3 Se atoms have moved 0.7 Å away from the defect's site, and two Se have formed a bond of 2.73 Å.", "The defect's own relaxation in DD-RSH-CAM gained 0.02 eV at +2, 0.02 eV at +1, 0.02 eV at 0, 0.02 eV at −1, 0.01 eV at −2, 0.01 eV at −3 and 0.01 eV at −4.", "At a charge of −2 the defect can capture a hole from the valence-band top, which frees 0.85 eV. The atoms then move, by 5.4 amu^½ Å in mass-weighted distance, and give 0.02 eV to phonons, so the emission peaks at 0.83 eV. They relax too little within the cell for the phonons' energy to be told from noise, but by a classical estimate the band is 0.08 eV wide at half its height at 300 K. As it came, that energy is 31 meV, for a Huang–Rhys factor of 0.7, which is only for information. The two states' parabolas cross 8.0 eV up, which is the classical barrier to capture without light. Any error in DD-RSH-CAM's gap passes into these energies. With so little relaxation the barrier can't be told from noise either. This hybrid's light, as it's calculated here, wasn't checked against measurement.", "Each layer's mean position in its plane was held, since in a supercell one defect can make whole layers slide, as it couldn't in a large crystal. That near the conduction-band bottom, and at so high a charge, (−2/−3) may not lie in the gap at all, given the error of the correction for the cell's size. No sure result came of the search for a distortion that traps a hole at a charge of −4, so a lower state at a charge of −3 may have been missed."]}, "run_times": ["HSE06 single point, with a search for lower states, in our DFT code, 2 runs (54 atoms): 351 to 661 s each on 8 vCPUs (AMD EPYC, Intel Xeon).", "HSE06 relaxation, with a search for lower states, in our DFT code, 11 runs (54 atoms): 194 to 4,248 s each on 8 vCPUs (AMD EPYC, Intel Xeon).", "HSE06 band edges of the host in our DFT code (6 atoms): 7 s on 16 vCPUs (AMD EPYC).", "HSE06 relaxation of the host's own cell in our DFT code (6 atoms): 10 s on 8 vCPUs (AMD EPYC).", "HSE06 band edges of the host in our DFT code (6 atoms): 25 s on 8 vCPUs (Intel Xeon).", "DD-RSH-CAM single point, with a search for lower states, in our DFT code, 2 runs (54 atoms): 367 to 3,186 s each on 8 vCPUs (AMD EPYC, Intel Xeon).", "DD-RSH-CAM relaxation, with a search for lower states, in our DFT code, 11 runs (54 atoms): 278 to 4,798 s each on 8 vCPUs (AMD EPYC, Intel Xeon).", "DD-RSH-CAM band edges of the host in our DFT code (6 atoms): 7 s on 16 vCPUs (AMD EPYC).", "DD-RSH-CAM relaxation of the host's own cell in our DFT code (6 atoms): 13 s on 8 vCPUs (AMD EPYC).", "DD-RSH-CAM band edges of the host in our DFT code (6 atoms): 30 s on 8 vCPUs (Intel Xeon).", "HSE06 single point of a reference in our DFT code, 2 runs (1 atoms): 9 to 11 s each on 8 vCPUs (AMD EPYC).", "r²SCAN+rVV10 single point, with a search for lower states, in our DFT code, 6 runs (54 atoms): 124 to 470 s each on 8 vCPUs (AMD EPYC, Intel Xeon).", "r²SCAN+rVV10 single point of a reference in our DFT code, 2 runs (1 atoms): 4 to 5 s each on 8 vCPUs (AMD EPYC, Intel Xeon).", "G₀W₀ of the host in our DFT code (6 atoms): 16 s on 16 vCPUs (AMD EPYC).", "G₀W₀ of a doped supercell in our DFT code (54 atoms): 272 s on 16 vCPUs (Intel Xeon)."]}